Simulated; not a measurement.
{"step": "MoH2(EtCp)2* → MoH2(EtCp)* + (EtCp)*", "abbreviations": {"EtCp": "ethylcyclopentadienyl, C7H9"}, "face": "Mo(110)", "about": "Part of a network of reactions for the thermal atomic layer deposition of Mo on itself. The slab was cut from the crystal at rev-vdW-DF2's lattice (a = 3.149 Å), and is 6.7 Å thick, with its lowest 50% of atoms held. In rev-vdW-DF2's tests of this slab with Cl, CO and an adatom, a finer k-mesh than the energies' moved an energy of adsorption by up to 0.03 eV (1.5%), a wider cell (where the site was the same) by 0.02 eV (0.8%), and more held layers by 0.02 eV (0.9%), where the percentages are of those energies' mean size. ", "method": "Plane-wave PAW DFT in our DFT code. rev-vdW-DF2 made the structures and vibrations, from starts that learned potentials proposed, and r²SCAN+rVV10, optB88-vdW and RPBE are single points on those structures. optB88-vdW is close kin to rev-vdW-DF2, so their agreement shows little, and RPBE has no dispersion, so it binds large fragments too weakly. A star marks what is adsorbed. Each fragment is alone in its cell on a clean face, where a film that grows is crowded and rough. Energies are electronic, with no zero-point energy unless they say so. The slab is Mo100, with its lowest 50 atoms held, in a cell of 1.75 nm² by 25 Å, with a dipole correction. Its k-mesh is 2×2 shifted for structures and 3×3 for energies, which are extrapolated from a Gaussian smearing of 0.2 eV. Each energy had a search for lower electronic states. rev-vdW-DF2's also tested for a magnet, and the other methods have spin only where it found one. Wavenumbers are with the slab held still, so by the reduced mass the stretch of a bond to one of its atoms is too low, by up to about half where that atom is much the lighter. Reactants and products are each at their lowest found, and apart, from runs that aren't among those timed here. For a metal complex that any cycle doses, a whole silane, H2, O2, O3 and N2O, that is only among the forms in which it lands from the gas. Free molecules and solids were relaxed in rev-vdW-DF2 too, in cells and meshes of their own, and each method has one cutoff for them and the slab. Atoms count as bonded within 1.22 times the sum of their covalent radii plus 0.1 Å, and hollows of different stacking aren't told apart.", "search": "The learned potential PET-MAD began 32 scans, and refined the lowest, which it also tried at 24 other places. Another learned potential climbed from 32 copies of the lowest tops. DFT tried 2 of the lowest paths, and a lower one may exist. Moves between sites and conformers are taken to be faster than the step. One calculator jumped between all these structures, which is the likely cause of any warning on its trajectory's energy.", "known_errors": ["Against 15 barriers of small molecules on Ru, Rh, Ir and NiAl, derived from measurements (three are those of functionals that match molecular beams, one of them RPBE), the mean absolute error was 0.41 eV (46% of the mean size) in rev-vdW-DF2, 0.50 (55%) in r²SCAN+rVV10, 0.35 (39%) in optB88-vdW and 0.16 (18%) in RPBE. On average rev-vdW-DF2 put the 7 from the gas 0.56 eV (77%) too low, the 5 splittings on the surface 0.29 eV (31%) too low and the 3 recombinations 0.28 eV (22%) too high. In rev-vdW-DF2, 29 differences between them of over 0.2 eV (0.87 on average) were 58% off, and 86% had the right sign. So rev-vdW-DF2 missed our pass mark (0.2 eV and 25%, with differences under 50% off and 85% right in sign). RPBE met it. Trends between faces are barely tested. No measured case had a halogen, a precursor or a large ligand, or was on Mo or a silicide.", "In all 26 whole reactions that were checked against tabulated enthalpies (of metal halides, carbonyls and RuO₄), all four methods put the way from the gaseous precursor to the film too far uphill, by a mean 1.6 to 1.9 eV a molecule (47% to 57% of the mean size). Their spread doesn't show this error, and how it's shared among the steps is unknown.", "A random 162 steps were searched again on PET-MAD alone, about three times as hard and from another seed. In rev-vdW-DF2 its top was over 0.1 eV lower (about 14% of a typical barrier) in 24, and that much higher in 11. Only 10 of the lower ones were converged saddles that lead to the products, and those were at most 0.5 eV lower.", "As a test of the program alone, VASP made r²SCAN+rVV10 single points on the same structures for 1099 steps of smaller fragments without spin. Its barriers differed from our DFT code's by a mean 0.004 eV (0.6% of their mean size), and by at most 0.03."], "outcome": "The top is a saddle that was converged on DFT's forces, with a negative curvature along its mode. DFT relaxations from its two sides gave the structures before and after it. Those could stop at 0.05 eV/Å, so either may be a shelf and no true minimum.", "top_above_the_reactants_eV": {"rev-vdW-DF2": 0.36, "r²SCAN+rVV10": 0.38, "optB88-vdW": 0.28, "RPBE": 0.42, "range": "0.14 eV, 39% of their mean size (0.10 eV without RPBE)"}, "top_above_the_free_molecule_eV": {"rev-vdW-DF2": -4.41, "r²SCAN+rVV10": -4.84, "optB88-vdW": -4.31, "RPBE": -1.75, "range": "3.09 eV, 81% of their mean size (0.53 eV without RPBE)", "signs": "agree"}, "reaction_energy_eV": {"rev-vdW-DF2": -0.38, "r²SCAN+rVV10": -0.45, "optB88-vdW": -0.46, "RPBE": -0.7, "range": "0.32 eV, 64% of their mean size (0.08 eV without RPBE)", "signs": "agree"}, "rates": {"about": "By transition-state theory, at kT/h over the highest in free energy of the top and the two sides, with no tunnelling, diffusion or count of equivalent paths. Where two fragments meet, a constant is per site, and is to be multiplied by both coverages. The adsorbate's atoms vibrate harmonically on a rigid slab, with imaginary modes and those under 50 cm⁻¹ raised to that, which understates the entropy of what is loosely bound.", "°C": [200, 300, 400], "forward": {"rev-vdW-DF2_zero_point_change_to_the_top_eV": 0.0, "rev-vdW-DF2_prefactor_over_the_top_at_300_°C_per_s": "4.3e+12", "log10_rate_constant_per_s": {"rev-vdW-DF2": [8.8, 9.5, 10.0], "r²SCAN+rVV10": [8.5, 9.3, 9.8], "optB88-vdW": [9.7, 10.2, 10.6], "RPBE": [8.1, 8.9, 9.5], "range": [1.6, 1.3, 1.1], "range_without_RPBE": [1.2, 0.9, 0.8]}}, "backward": {"rev-vdW-DF2_zero_point_change_to_the_top_eV": -0.03, "rev-vdW-DF2_prefactor_over_the_top_at_300_°C_per_s": "1.6e+12", "log10_rate_constant_per_s": {"rev-vdW-DF2": [4.6, 5.9, 6.9], "r²SCAN+rVV10": [3.6, 5.1, 6.2], "optB88-vdW": [4.6, 6.0, 6.9], "RPBE": [0.5, 2.6, 4.0], "range": [4.1, 3.4, 2.9], "range_without_RPBE": [1.0, 0.9, 0.7]}}, "from_the_gas": {"about": "Of an ideal gas that is trapped at every collision, and then either leaves or takes this step, on 15 sites a nm².", "collisions_per_site_and_s_at_10_Pa": [4800.0, 4400.0, 4000.0], "log10_chance_per_collision": {"rev-vdW-DF2": [0.0, 0.0, 0.0], "r²SCAN+rVV10": [0.0, 0.0, 0.0], "optB88-vdW": [0.0, 0.0, 0.0], "RPBE": [0.0, 0.0, 0.0], "range": [0.0, 0.0, 0.0], "range_without_RPBE": [0.0, 0.0, 0.0]}}}, "in_rev-vdW-DF2": {"apart": {"MoH2(EtCp)2*": "Mo to 4 Mo; C to 1 Mo (×3); C to 3 Mo; C to 2 Mo (×2); H to 1 Mo (×2)", "MoH2(EtCp)*": "Mo to 4 Mo; H to 2 Mo (×2)", "(EtCp)*": "C to 1 Mo; C to 2 Mo (×4)"}, "along_the_path": {"before": {"eV_against_the_top_on_the_structures_mesh": -0.2, "parting_Mo1–C12_Å": 2.41, "bonded": "Mo to 4 Mo; C to 2 Mo (×4); C to 1 Mo; H to 1 Mo (×2)"}, "top": {"eV_against_the_top_on_the_structures_mesh": 0.0, "parting_Mo1–C12_Å": 2.95, "bonded": "Mo to 4 Mo; C to 2 Mo (×4); C to 1 Mo; H to 1 Mo (×2)"}, "after": {"eV_against_the_top_on_the_structures_mesh": -0.42, "parting_Mo1–C12_Å": 3.85, "bonded": "Mo to 4 Mo; C to 2 Mo (×4); C to 1 Mo; H to 2 Mo; H to 1 Mo"}}, "at_the_top": {"bonds_to_the_slab_Å": {"Mo1–Mo(s)": [2.62, 2.68, 2.8, 3.12], "C9–Mo(s)": [2.34, 2.56], "C10–Mo(s)": [2.27, 2.5], "C12–Mo(s)": [2.18], "C14–Mo(s)": [2.29, 2.54], "C16–Mo(s)": [2.31, 2.53], "H34–Mo(s)": [1.91], "H35–Mo(s)": [1.91]}, "own_bonds_Å": {"C2–C6": 1.52, "C6–C9": 1.53, "C9–C10": 1.53, "C10–C12": 1.48, "C12–C14": 1.48, "C9–C16": 1.49, "C14–C16": 1.52, "C18–C22": 1.52, "Mo1–C25": 2.38, "C22–C25": 1.5, "Mo1–C26": 2.34, "C25–C26": 1.43, "Mo1–C28": 2.35, "C26–C28": 1.43, "Mo1–C30": 2.35, "C28–C30": 1.43, "Mo1–C32": 2.37, "C25–C32": 1.43, "C30–C32": 1.42, "Mo1–H34": 1.83, "Mo1–H35": 1.83}, "bader_charge_e": -1.59, "bader_charges_e": {"Mo1": 0.76, "C2": 0.01, "C6": 0.06, "C9": -0.25, "C10": -0.3, "C12": -0.23, "C14": -0.28, "C16": -0.29, "C18": 0.02, "C22": 0.07, "C25": -0.1, "C26": -0.17, "C28": -0.13, "C30": -0.12, "C32": -0.14}, "work_function_eV": {"clean": 4.84, "with_it": 3.81}, "d_band_centre_of_the_bonded_atoms_when_clean_eV": -0.2, "largest_move_of_a_slab_atom_Å": 0.24, "wavenumbers_cm-1": "87i 43 54 64 65 82 89 101 107 118 141 161 173 223 227 239 247 281 302 315 333 354 403 411 415 447 500 532 543 571 577 626 629 681 725 752 759 767 770 781 785 818 825 868 871 885 888 896 932 947 968 1001 1003 1008 1029 1036 1042 1044 1061 1063 1121 1134 1176 1189 1191 1195 1210 1217 1247 1248 1274 1298 1301 1323 1337 1342 1343 1352 1368 1388 1405 1407 1420 1423 1431 1436 1455 2794 2848 2867 2904 2915 2954 2966 2977 2982 3001 3003 3018 3023 3028 3076 3119 3123 3145", "structure_Å": "Mo1 0.00 0.00 2.13; C2 5.57 -5.04 3.46; H3 5.62 -5.74 4.30; H4 6.23 -4.19 3.68; H5 5.98 -5.55 2.57; C6 4.13 -4.60 3.21; H7 3.73 -4.15 4.15; H8 3.50 -5.48 3.01; C9 3.90 -3.57 2.10; C10 2.46 -3.06 2.03; H11 1.70 -3.68 2.52; C12 2.46 -1.62 2.36; H13 1.96 -1.27 3.27; C14 3.83 -1.15 2.05; H15 4.17 -0.22 2.53; C16 4.76 -2.35 2.05; H17 5.63 -2.28 2.71; C18 0.27 3.84 3.36; H19 0.70 3.57 2.38; H20 -0.78 4.13 3.23; H21 0.83 4.73 3.70; C22 0.45 2.68 4.33; H23 1.52 2.43 4.42; H24 0.12 3.00 5.34; C25 -0.32 1.44 3.99; C26 -1.55 1.33 3.27; H27 -2.11 2.16 2.82; C28 -2.01 -0.03 3.34; H29 -2.93 -0.41 2.93; C30 -1.04 -0.77 4.09; H31 -1.09 -1.83 4.31; C32 -0.02 0.13 4.49; H33 0.86 -0.12 5.09; H34 -0.16 -1.80 1.82; H35 1.50 1.04 1.93; Mo(s) -0.75 -1.40 0.04; Mo(s) -1.57 1.21 0.14; Mo(s) 2.07 -1.37 0.23; Mo(s) 1.15 1.27 0.06; Mo(s) 2.96 -3.95 0.00; Mo(s) 5.58 -3.85 0.19; Mo(s) 4.78 -1.34 -0.02"}}, "notes": ["Whatever has over nine atoms other than H is in a wider cell than the rest. Each energy is taken against its own cell's clean slab."], "doubts": ["Some of these results are doubtful; see the notes after them."], "notes_on_the_results": {"doubts": ["MoH2(EtCp)2* has a ring that lies on the slab, and holds its Mo by only one carbon, so it's well on the way to splitting.", "On PET-MAD the molecule broke as it landed in 36 of 112 tries, so it probably also has a faster way to split than this one."]}, "run_times": ["a search for a fragment's poses with the learned potential PET-MAD (135 atoms): 2,221 s on 16 vCPUs (Intel Xeon).", "a search for a step's saddles with the learned potential PET-MAD (135 atoms): 2,682 s on 16 vCPUs (Intel Xeon).", "rev-vdW-DF2 search for a saddle and its ends in our DFT code, with the learned potential PET-MAD choosing the steps (135 atoms): 3,467 s on 16 vCPUs (AMD EPYC).", "rev-vdW-DF2 relaxation of a slab in our DFT code (100 atoms): 112 s on 16 vCPUs (AMD EPYC).", "rev-vdW-DF2 single point on a slab in our DFT code, with a search for lower electronic states, 2 runs (100 atoms): 64 to 610 s each on 16 vCPUs (AMD EPYC).", "r²SCAN+rVV10 single point on a slab in our DFT code, with a search for lower electronic states, 2 runs (100 to 135 atoms): 253 to 287 s each on 16 vCPUs (AMD EPYC).", "optB88-vdW single point on a slab in our DFT code, with a search for lower electronic states, 2 runs (100 to 135 atoms): 78 to 129 s each on 16 vCPUs (AMD EPYC).", "RPBE single point on a slab in our DFT code, with a search for lower electronic states, 2 runs (100 to 135 atoms): 63 to 109 s each on 16 vCPUs (AMD EPYC).", "searches for saddles and their ends with a learned potential, and not DFT (135 atoms): 24 s on one shared H100.", "a run of our DFT code that needed more memory (135 atoms): 566 s on 16 vCPUs (AMD EPYC).", "rev-vdW-DF2 single point on a slab in our DFT code, with a search for lower electronic states (135 atoms): 844 s on 32 vCPUs (Intel Xeon).", "rev-vdW-DF2 force constants of an adsorbate by finite differences in our DFT code, 6 runs (135 atoms): 1,308 to 4,113 s each on 16 vCPUs (AMD EPYC, Intel Xeon)."]}